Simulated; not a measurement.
{"formula": "Cu2GeS3", "space_group": "Cc", "property": "the elastic constants, and the bulk, shear and Young's moduli", "method": {"name": "small strains, starting from the crystal as relaxed in rVV10", "program": "VASP 6.6.1", "run_in": "rVV10", "as_run": ["VASP strained the relaxed crystal, in rVV10."], "in_general": "The cell is strained slightly along each independent direction, its atoms are relaxed, and the elastic constants are read from the stresses, in the ground state's own method and magnetic order. The moduli are Hill's means for a dense polycrystal at 0 K. They say how a perfect crystal gives at first, and nothing of when it yields or breaks. Our DFT code, VASP or ABINIT gives the forces and stresses, and our own scripts fit the constants to them. Outside our DFT code they also relax the atoms, and they correct VASP's stress for its cutoff."}, "notes": ["VASP strained the relaxed crystal, in rVV10."], "structure": {"cell": {"a": 6.533, "b": 11.389, "c": 6.58, "beta": 109.16}, "sites": [["Cu", "4a", 0, 0.0835, 0], ["Cu", "4a", 0.0083, 0.2512, 0.4996], ["Ge", "4a", 0.0212, 0.4122, 0.0179], ["S", "4a", 0.3801, 0.0838, 0.1306], ["S", "4a", 0.3835, 0.249, 0.6285], ["S", "4a", 0.3886, 0.4151, 0.1265]], "relaxed_in": "rVV10", "starting_structure": "a calculated one from the Materials Project"}, "values": {"bulk_modulus_in_GPa": 71, "shear_modulus_in_GPa": 31, "Young's_modulus_in_GPa": 82}, "notes_on_the_results": {"notes": ["Elastic constants in GPa (atoms relaxed under strains of about 2%, x along a and y in the plane of a and b): C₁₁ = 125, C₁₂ = 48.9, C₁₃ = 41.6, C₂₂ = 125, C₂₃ = 42.8, C₃₃ = 123, C₄₄ = 25.5, C₅₅ = 26.4, C₆₆ = 36.6, C₁₅ = 11.8, C₂₅ = −11.3, C₃₅ = 1.0, C₄₆ = −10.3.", "A polycrystal, by Hill's mean: bulk modulus 71.0 GPa, shear modulus 31.3 GPa, Young's modulus 81.8 GPa, Poisson's ratio 0.31."]}, "run_times": {"this_calculation": ["The learned potential PET-OMat, finite-difference Hessian to precondition DFT's relaxation, 8 runs (12 atoms): 9 to 16 s each on 4 vCPUs, summing to 1.7 min.", "VASP, rVV10 relaxation in a fixed cell for the elastic constants, 8 runs (12 atoms, 9×9×9 k-mesh): from 15 min (3 steps) to 64 min (4 steps) on 16 vCPUs, summing to 4.9 h.", "Together these used 79 vCPU-hours."]}}